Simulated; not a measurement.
{"material": "Pm-3m PrCd(110) on R-3c Ti₂O₃(01-12)", "family": "joints between two conductors", "design": {"substrate": "Ti2O3", "film": "PrCd", "fit": 1}, "method": "One abrupt interface between two stoichiometric slabs in vacuum, at 0 K, with the film strained to the substrate. Indices are on the axes of each space group's standard setting. Each crystal was relaxed beforehand in r²SCAN+rVV10 in VASP. The learned potential PET-MAD ranked its faces and endings, and with D3 chose the arrangement, and but for magnetic metals and some other magnets set the film's thinning and inner displacements and each slab's far face, which DFT holds as they are. r²SCAN+rVV10 in our DFT code (PAW, 480 eV, dipole correction) relaxed up to 6 Å on each side of the interface, and the same atoms of each slab alone, for up to three pairs of endings. The values are those of the pair with the highest work of separation less the cost of its two cuts, which is the potential's less what the bare slabs gain in DFT.", "check_against_measurements": {"summary": "The works were compared with published values for 30 pairs. The 6 pairs of solid elements, whose values rest on estimated surface energies, were 0.27 J/m² off (root mean square), but the 24 of a metal on a carbide, nitride or boride, mostly measured as liquid drops and then raised by 28% (the median by which the solid metals' calculated surface energies exceed their liquids' measured surface tensions), were 1.3 J/m² too high on average, and their differences hardly beat predicting none (1.15 against 1.26 J/m²). The work functions of 41 faces, nearly all of elements, were 0.31 eV off, and 0.11 eV too low on average. Works between other compounds, and the distance, are unchecked. About a fifth of the library was added after this comparison: most of its magnets, ordered alloys and semimetals, every crystal of over 24 atoms, and those with Pr, Nd or a noble gas.", "properties": {"work of separation": {"bar": "missed, with an error in a change of 1.18 J/m², against a bar of 0.45 and 1.44 for predicting no change", "least_change_taken_as_resolved": "1.45 J/m²"}, "contact potential": {"bar": "missed, with an error in a change of 0.41 eV, against a bar of 0.30 and 0.82 for predicting no change", "least_change_taken_as_resolved": "0.45 eV"}}}, "warnings": ["The 4f electrons of Pr are held in the core, as for a trivalent atom, by pslibrary's PAW files with an added f projector that was set by agreement with VASP.", "Nothing tests how far the two crystals would react in time, or whether this interface could be grown. Other faces, endings or oxygen contents can give very different values."], "substrate": {"formula": "Ti2O3", "space_group": "R-3c", "lattice_lengths_A": [5.09, 5.09, 13.769], "face": "(01-12)", "cells_in_the_ending": 1, "outer_planes_before_relaxing": "O₂, Ti₂ at 0.5 Å, O₂ at 1.2 Å, Ti₂ at 1.9 Å", "on_the_relaxed_bare_face": "each element's outermost atom lies at a depth of 0.0 Å for O and 0.5 Å for Ti", "bare_work_function_eV": 2.92}, "film": {"formula": "PrCd", "space_group": "Pm-3m", "lattice_lengths_A": [3.85, 3.85, 3.85], "face": "(110)", "cells_in_the_ending": 1, "outer_planes_before_relaxing": "PrCd, PrCd at 2.7 Å", "on_the_relaxed_bare_face": "each element's outermost atom lies at a depth of 0.0 Å for Pr and 0.0 Å for Cd", "note": "The lattice lengths are the unstrained crystal's, and the bare levels the strained film's.", "bare_work_function_eV": 3.47}, "fit": "4 cells of PrCd(110) on 3 of Ti₂O₃(01-12), with [1-10] along [01-1-1], in 83.2 Å² and 160 atoms; the film is strained by +0.1% and −0.8% in the plane and +0.6% along its normal", "values": {"work_of_separation_J_per_m2": 1.47, "shortest_distance_across_A": 2.41, "contact_potential_eV": 0.54}, "standard_errors": {}, "definitions": {"work_of_separation_J_per_m2": "The energy to part the interface into two relaxed slabs, with the film still strained.", "shortest_distance_across_A": "The shortest distance between an atom of the substrate and one of the film.", "contact_potential_eV": "The film's work function less the substrate's, on the bare faces that join."}, "search": ["the learned potential PET-MAD, with D3's dispersion, relaxed 32 placings, and has a work of separation of 1.57 J/m² for this one", "Ti₂O₃ ends, before relaxing and in one cell of its face, in O₂, Ti₂ at 0.5 Å, O₂ at 1.2 Å, Ti₂ at 1.9 Å", "PrCd ends, before relaxing and in one cell of its face, in PrCd, PrCd at 2.7 Å", "the potential has no spin, and was given La in place of Pr"], "other_endings": [], "bonding": "shortest distance across 2.41 Å (Pr–O, the film's atom first); contacts within 1.17 times their covalent radii and 0.7 Å of both atoms' shortest: Pr–O 9.6 per nm² at 2.41–2.91 Å, Cd–Ti 6.0 per nm² at 2.97–3.49 Å, Pr–Ti 4.8 per nm² at 3.03–3.15 Å", "structure": {"cell_A": [[0.0, 5.45, 0.0], [-15.27, 0.0, 0.0], [0.0, 0.0, 40.32]], "symbols": "O O Ti Ti O O Ti Ti O O O O Ti Ti O O Ti Ti O O O O Ti Ti O O Ti Ti O O O O Ti Ti O O Ti Ti O O O O Ti Ti O O Ti Ti O O O O Ti Ti O O Ti Ti O O O O Ti Ti O O Ti Ti O O O O Ti Ti O O Ti Ti O O O O Ti Ti O O Ti Ti O O O O Ti Ti O O Ti Ti O O O O Ti Ti O O Ti Ti O O O O Ti Ti O O Ti Ti O O Pr Cd Pr Cd Pr Cd Pr Cd Pr Cd Pr Cd Pr Cd Pr Cd Pr Cd Pr Cd Pr Cd Pr Cd Pr Cd Pr Cd Pr Cd Pr Cd Pr Cd Pr Cd Pr Cd Pr Cd", "substrate_atoms": 120, "positions_from_the_learned_potential_A": [[-6.8, 0.83, 6.72], [-5.92, 3.56, 6.71], [-10.38, 5.26, 7.29], [-7.44, 2.54, 7.28], [-8.61, 4.1, 7.78], [-9.2, 1.38, 7.77], [-7.62, 0.23, 8.5], [-5.11, 2.96, 8.5], [-5.89, 4.77, 9.09], [-6.84, 2.05, 9.09], [-9.38, 2.86, 10.4], [-8.43, 0.14, 10.41], [-7.66, 1.97, 10.91], [-5.06, 4.69, 10.91], [-6.03, 0.87, 11.58], [-6.69, 3.59, 11.58], [-10.18, 2.5, 12.29], [-7.64, 5.22, 12.29], [-8.44, 1.62, 12.75], [-9.38, 4.34, 12.75], [-6.83, 5.22, 14.13], [-5.89, 2.5, 14.13], [-5.09, 4.34, 14.59], [-7.64, 1.62, 14.59], [-8.58, 3.24, 15.27], [-9.22, 0.5, 15.28], [-7.62, 4.85, 15.97], [-5.08, 2.15, 15.95], [-5.89, 3.96, 16.44], [-6.82, 1.25, 16.41], [-9.34, 2.09, 17.73], [-8.41, 4.81, 17.83], [-7.64, 1.19, 18.23], [-10.08, 3.88, 18.33], [-6.03, 0.07, 18.87], [-6.68, 2.8, 19.03], [-10.08, 1.59, 19.57], [-7.6, 4.49, 19.74], [-8.42, 0.76, 20.08], [-9.2, 3.38, 20.09], [-1.71, 0.83, 6.72], [-0.83, 3.56, 6.71], [-5.29, 5.26, 7.29], [-2.35, 2.54, 7.28], [-3.52, 4.1, 7.78], [-4.11, 1.38, 7.77], [-2.53, 0.23, 8.5], [-0.02, 2.96, 8.5], [-0.8, 4.77, 9.09], [-1.75, 2.05, 9.09], [-4.29, 2.86, 10.4], [-3.34, 0.14, 10.41], [-2.57, 1.97, 10.91], [-15.24, 4.69, 10.91], [-0.94, 0.87, 11.58], [-1.6, 3.59, 11.58], [-5.09, 2.5, 12.29], [-2.54, 5.22, 12.29], [-3.35, 1.62, 12.75], [-4.29, 4.34, 12.75], [-1.74, 5.22, 14.13], [-0.8, 2.5, 14.13], [-0.0, 4.34, 14.59], [-2.54, 1.62, 14.59], [-3.47, 3.26, 15.28], [-4.12, 0.5, 15.3], [-2.5, 4.88, 16.02], [-0.02, 2.16, 15.98], [-0.78, 3.98, 16.53], [-1.74, 1.27, 16.48], [-4.21, 2.1, 17.75], [-3.3, 4.84, 17.88], [-2.52, 1.23, 18.4], [-5.03, 3.89, 18.27], [-0.97, 0.07, 19.09], [-1.52, 2.82, 19.33], [-5.08, 1.63, 19.5], [-2.66, 4.49, 19.81], [-3.44, 0.83, 20.17], [-4.3, 3.44, 20.08], [-11.89, 0.83, 6.72], [-11.01, 3.56, 6.71], [-0.2, 5.26, 7.29], [-12.53, 2.54, 7.28], [-13.7, 4.1, 7.78], [-14.29, 1.38, 7.77], [-12.71, 0.23, 8.5], [-10.2, 2.96, 8.5], [-10.98, 4.77, 9.09], [-11.93, 2.05, 9.09], [-14.47, 2.86, 10.4], [-13.52, 0.14, 10.41], [-12.75, 1.97, 10.91], [-10.15, 4.69, 10.91], [-11.12, 0.87, 11.58], [-11.78, 3.59, 11.58], [0.0, 2.5, 12.29], [-12.73, 5.22, 12.29], [-13.53, 1.62, 12.75], [-14.47, 4.34, 12.75], [-11.92, 5.22, 14.13], [-10.98, 2.5, 14.13], [-10.18, 4.34, 14.59], [-12.73, 1.62, 14.59], [-13.66, 3.25, 15.27], [-14.32, 0.52, 15.3], [-12.71, 4.86, 16.0], [-10.19, 2.13, 15.94], [-10.98, 3.94, 16.48], [-11.92, 1.25, 16.42], [-14.37, 2.16, 17.75], [-13.51, 4.85, 17.87], [-12.66, 1.23, 18.29], [-15.2, 3.91, 18.42], [-11.06, 0.08, 18.81], [-11.7, 2.81, 19.25], [-15.11, 1.59, 19.49], [-12.63, 4.6, 19.77], [-13.49, 0.82, 20.14], [-14.31, 3.43, 20.2], [-4.36, 2.36, 33.61], [-6.26, 5.09, 33.35], [-4.36, 5.09, 30.64], [-6.26, 2.37, 30.92], [-4.36, 2.36, 27.93], [-6.27, 5.09, 27.93], [-4.43, 5.09, 25.28], [-6.33, 2.34, 24.9], [-4.12, 2.44, 22.28], [-6.22, 5.02, 22.46], [-8.18, 2.36, 33.61], [-10.08, 5.09, 33.35], [-8.18, 5.09, 30.64], [-10.08, 2.37, 30.92], [-8.18, 2.36, 27.93], [-10.09, 5.09, 27.93], [-8.28, 5.05, 25.12], [-10.19, 2.34, 24.68], [-8.12, 2.2, 22.01], [-10.49, 5.13, 22.34], [-11.99, 2.36, 33.61], [-13.9, 5.09, 33.35], [-12.0, 5.09, 30.64], [-13.9, 2.37, 30.92], [-11.99, 2.36, 27.93], [-13.9, 5.09, 27.93], [-11.93, 5.06, 25.24], [-13.87, 2.37, 24.95], [-12.4, 2.29, 21.8], [-13.95, 5.2, 22.84], [-0.54, 2.36, 33.61], [-2.45, 5.09, 33.35], [-0.55, 5.09, 30.64], [-2.44, 2.37, 30.92], [-0.54, 2.36, 27.93], [-2.45, 5.09, 27.93], [-0.54, 5.12, 25.34], [-2.39, 2.37, 25.08], [-0.62, 2.76, 22.19], [-2.32, 5.26, 22.74]], "relaxed_positions_A": [[-6.8, 0.83, 6.72], [-5.92, 3.56, 6.71], [-10.38, 5.26, 7.29], [-7.44, 2.54, 7.28], [-8.61, 4.1, 7.78], [-9.2, 1.38, 7.77], [-7.62, 0.23, 8.5], [-5.11, 2.96, 8.5], [-5.89, 4.77, 9.09], [-6.84, 2.05, 9.09], [-9.38, 2.86, 10.4], [-8.43, 0.14, 10.41], [-7.66, 1.97, 10.91], [-5.06, 4.69, 10.91], [-6.03, 0.87, 11.58], [-6.69, 3.59, 11.58], [-10.18, 2.5, 12.29], [-7.64, 5.22, 12.29], [-8.44, 1.62, 12.75], [-9.38, 4.34, 12.75], [-6.83, 5.22, 14.13], [-5.89, 2.5, 14.13], [-5.09, 4.34, 14.59], [-7.64, 1.62, 14.59], [-8.58, 3.24, 15.27], [-9.23, 0.51, 15.28], [-7.63, 4.85, 15.98], [-5.08, 2.13, 15.96], [-5.9, 3.97, 16.44], [-6.82, 1.25, 16.42], [-9.36, 2.16, 17.75], [-8.43, 4.87, 17.82], [-7.65, 1.27, 18.26], [-10.11, 3.95, 18.33], [-6.03, 0.13, 18.89], [-6.68, 2.87, 18.97], [-10.07, 1.7, 19.62], [-7.59, 4.55, 19.76], [-8.42, 0.85, 20.1], [-9.22, 3.49, 20.11], [-1.71, 0.83, 6.72], [-0.83, 3.56, 6.71], [-5.29, 5.26, 7.29], [-2.35, 2.54, 7.28], [-3.52, 4.1, 7.78], [-4.11, 1.38, 7.77], [-2.53, 0.23, 8.5], [-0.02, 2.96, 8.5], [-0.8, 4.77, 9.09], [-1.75, 2.05, 9.09], [-4.29, 2.86, 10.4], [-3.34, 0.14, 10.41], [-2.57, 1.97, 10.91], [-15.24, 4.69, 10.91], [-0.94, 0.87, 11.58], [-1.6, 3.59, 11.58], [-5.09, 2.5, 12.29], [-2.54, 5.22, 12.29], [-3.35, 1.62, 12.75], [-4.29, 4.34, 12.75], [-1.74, 5.22, 14.13], [-0.8, 2.5, 14.13], [0.0, 4.34, 14.59], [-2.54, 1.62, 14.59], [-3.48, 3.25, 15.28], [-4.13, 0.51, 15.28], [-2.52, 4.86, 16.01], [-0.02, 2.15, 15.99], [-0.79, 3.98, 16.5], [-1.74, 1.26, 16.47], [-4.24, 2.17, 17.76], [-3.34, 4.89, 17.83], [-2.55, 1.28, 18.36], [-5.06, 3.96, 18.27], [-0.96, 0.11, 19.02], [-1.56, 2.85, 19.2], [-5.08, 1.69, 19.55], [-2.64, 4.54, 19.79], [-3.44, 0.86, 20.15], [-4.28, 3.52, 20.07], [-11.89, 0.83, 6.72], [-11.01, 3.56, 6.71], [-0.2, 5.26, 7.29], [-12.53, 2.54, 7.28], [-13.7, 4.1, 7.78], [-14.29, 1.38, 7.77], [-12.71, 0.23, 8.5], [-10.2, 2.96, 8.5], [-10.98, 4.77, 9.09], [-11.93, 2.05, 9.09], [-14.47, 2.86, 10.4], [-13.52, 0.14, 10.41], [-12.75, 1.97, 10.91], [-10.15, 4.69, 10.91], [-11.12, 0.87, 11.58], [-11.78, 3.59, 11.58], [0.0, 2.5, 12.29], [-12.73, 5.22, 12.29], [-13.53, 1.62, 12.75], [-14.47, 4.34, 12.75], [-11.92, 5.22, 14.13], [-10.98, 2.5, 14.13], [-10.18, 4.34, 14.59], [-12.73, 1.62, 14.59], [-13.67, 3.25, 15.29], [-14.33, 0.52, 15.3], [-12.72, 4.86, 16.0], [-10.19, 2.14, 15.96], [-10.99, 3.97, 16.48], [-11.92, 1.26, 16.44], [-14.43, 2.18, 17.81], [-13.52, 4.88, 17.85], [-12.7, 1.27, 18.29], [-15.23, 3.93, 18.41], [-11.09, 0.15, 18.92], [-11.75, 2.86, 19.2], [-15.15, 1.62, 19.63], [-12.7, 4.61, 19.73], [-13.46, 0.88, 20.17], [-14.36, 3.48, 20.23], [-4.41, 2.46, 33.49], [-6.31, 5.19, 33.23], [-4.41, 5.19, 30.52], [-6.31, 2.47, 30.8], [-4.41, 2.47, 27.81], [-6.32, 5.19, 27.81], [-4.42, 5.17, 25.15], [-6.33, 2.4, 24.95], [-4.24, 2.64, 22.31], [-6.25, 5.22, 22.44], [-8.22, 2.46, 33.49], [-10.13, 5.19, 33.23], [-8.23, 5.19, 30.52], [-10.13, 2.47, 30.8], [-8.22, 2.47, 27.81], [-10.13, 5.19, 27.81], [-8.32, 5.13, 25.05], [-10.29, 2.4, 24.66], [-8.2, 2.33, 22.07], [-10.49, 5.26, 22.36], [-12.04, 2.46, 33.49], [-13.95, 5.19, 33.23], [-12.05, 5.19, 30.52], [-13.95, 2.47, 30.8], [-12.04, 2.47, 27.81], [-13.95, 5.19, 27.81], [-12.01, 5.13, 25.19], [-13.88, 2.42, 24.96], [-12.39, 2.4, 21.81], [-13.97, 5.36, 22.76], [-0.59, 2.46, 33.49], [-2.49, 5.19, 33.23], [-0.59, 5.19, 30.52], [-2.49, 2.47, 30.8], [-0.59, 2.47, 27.81], [-2.5, 5.19, 27.81], [-0.57, 5.19, 25.22], [-2.46, 2.43, 25.09], [-0.59, 2.91, 22.28], [-2.35, 5.46, 22.6]], "largest_force_eV_per_A": 0.064}, "run_times": ["structure search with the learned potential PET-MAD and D3 (160 atoms): 203 s on 16 vCPUs (AMD EPYC).", "r²SCAN+rVV10 relaxation of a slab in our DFT code, 3 runs (40 to 160 atoms): 65 to 916 s each on 16 vCPUs (AMD EPYC).", "r²SCAN+rVV10 single point of a slab in our DFT code, 3 runs (40 to 160 atoms): 18 to 234 s each on 16 vCPUs (AMD EPYC)."]}